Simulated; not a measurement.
{"formula": "InGa3N4", "space_group": "P-43m", "property": "point defect", "of": {"defect": "C on N's site"}, "method": {"name": "r²SCAN supercell at one k-point, searched from several starting structures in PBEsol, corrected for its size, and set against HSE06's band edges", "program": "VASP 6.6.1, with our DFT code for the band edges and the permittivity, and pydefect 0.10.1 for the correction", "known_error": "Twenty-four acceptors' levels were 0.26 eV from measured ones on average, and mostly too deep; formation energies were 0.5 eV off for Schottky and Frenkel pairs, nearly all in halides, and a like calculation of neutral oxygen vacancies was 0.8 eV off."}, "notes": ["Charges from +1 to −1 were calculated, in a supercell of 72 atoms whose images lie 10.3 Å apart. There, at one mean-value k-point, away from Γ, VASP relaxed nine defect structures with PBEsol, and then, with r²SCAN, the best at each charge that the defect held. A relaxation stops, often at its first step in the second functional, once it is predicted to gain under 4 meV more in the first or 8 meV in the second, and that gain is counted. One that runs out of steps may have up to 50 meV left. The size correction (after Kumagai and Oba) uses a static permittivity of 11.0.", "The remaining notes are on the crystal's structure and ground state.", "The gap in r²SCAN is typically 20 to 30% too narrow, by our tests."], "caution": "Some of these results are doubtful; see the notes after them.", "structure": {"cell": {"a": 4.623}, "sites": [["In", "1a", 0, 0, 0], ["Ga", "3c", 0, 0.5, 0.5], ["N", "4e", 0.2645, 0.2645, 0.2645]], "relaxed_in": "r²SCAN", "starting_structure": "a calculated one from the Alexandria database"}, "values": {"host_band_gap_eV": 2.14, "stable_charges": [0, -1], "transition_levels": [{"charges": "0/-1", "above_valence_band_eV": 1.25, "below_conduction_band_eV": 0.89}], "formation_energy_with_fermi_level_at_valence_band_top_eV": {"+1": 3.26, "0": 3.15, "-1": 4.4}, "formation_energy_with_fermi_level_in_mid_gap_eV": 3.15, "growth_for_these_energies": {"chemical_potentials_from_elements_at_0_K_eV": {"C": 0.0, "N": -0.2}, "in_equilibrium_with": ["the phases into which the crystal would decompose, in its place", "elemental C", "elemental In", "solid InN from the Materials Project"]}, "unpaired_electrons": {"0": 1, "-1": 0}, "capture_of_a_carrier": {"charge_before": -1, "captures": "hole", "zero_phonon_line_eV": 1.25, "relaxation_energy_eV": 0.32, "mean_phonon_energy_meV": 52, "huang_rhys_factor": 6.1, "classical_barrier_to_nonradiative_capture_eV": 0.67, "emission_peak_if_radiative_eV": 0.93, "emission_width_at_300_K_eV": 0.35}}, "ground_state": {"method": "r²SCAN", "program": "our DFT code", "energy_above_hull_meV_per_atom": 55, "magnetic_order": "none"}, "notes_on_the_results": {"notes": ["Aligned by the mean electrostatic potential, HSE06's valence-band top lies 0.53 eV below r²SCAN's, and its conduction-band bottom 0.24 eV above r²SCAN's, whose gap is 1.37 eV with the supercell's settings. Unless it is said below, a deep level stays put while those edges move, so its depth changes by that edge's shift.", "No positive state was found to be stable in the gap (though the crossing (+1/0) lies only 0.10 eV inside the valence band).", "At a charge of −1, it has 3 Ga at 1.95 Å and 1 In at 2.09 Å, where N had 3 Ga at 1.97 Å and 1 In at 2.12 Å. At a charge of 0, with one unpaired electron and 38% of the atoms' spin on one C, it has 3 Ga at 1.98 Å and 1 In at 2.20 Å, where N had 3 Ga at 1.97 Å and 1 In at 2.12 Å.", "By these energies the crystal can't form from N₂ at 1000 K and 1 bar (−1.03 eV for N), so, of the growths that its competing phases allow, the one that needs the least of that gas is taken, whether or not it is the best. These energies put the crystal 55 meV per atom above its competing phases of other formulas, so it is taken as level with them, which narrows the chemical potentials' range or fixes them.", "At a charge of −1 the defect can capture a hole from the valence-band top, which frees 1.25 eV. The atoms then move, by 1.2 amu^½ Å in mass-weighted distance, and give 0.32 eV to phonons, so the emission peaks at 0.93 eV. Of that relaxation, 0.13 eV is the correction for the cell's size, mostly for the ions' polarisation beyond it. The motion and its forces are only those within the cell. By the forces that set off that motion, the phonons' mean energy is 52 meV, and so the Huang–Rhys factor is 6.1. That makes the band 0.31 eV wide at half its height in the cold, and 0.35 eV at 300 K. The two states' parabolas cross 0.67 eV up, which is the classical barrier to capture without light. Any error in HSE06's gap passes into these energies. Stiff modes rule the phonons' mean energy, so the Huang–Rhys factor is a lower bound. In our tests in GaN, this method's emission peaks were 0.15 to 0.9 eV too low.", "No growth is in equilibrium with so unstable a crystal. Its own atoms' chemical potentials are on average 0.05 eV higher than those that are used, and one element's may be many times that, which would shift the formation energies, but not the levels.", "At a charge of +1, where it isn't stable, the last carriers may be the band's own, which only so small a cell holds near the defect. Only the nearest neighbours are listed, so longer bonds may be left out."]}, "run_times": {"this_property": ["Our DFT code, r²SCAN single point (8 atoms, 5×5×5 k-mesh): 5 s on 4 vCPUs (Intel Xeon Platinum 8375C).", "Our DFT code, HSE06 single point (8 atoms, 128 k-points): 11 s on 16 vCPUs (AMD EPYC).", "Our DFT code, r²SCAN single point with band energies (8 atoms, 256 k-points, bands at 4 k-points): 3 s on 4 vCPUs (Intel Xeon 6975P-C).", "Our DFT code, r²SCAN DFPT Γ-point phonons, permittivity and Born charges with their ground state (8 atoms, 256 k-points, further k-points of its own for the field's response): 55 s on 4 vCPUs (Intel Xeon 6975P-C).", "pydefect, finite-size charge corrections, 15 runs: 2 to 3 s each on 4 vCPUs (AMD EPYC), summing to 32 s.", "Its runs, timed or not, include those on the perfect crystal, and any on an element, but not those behind its hull of competing phases."]}}